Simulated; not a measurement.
{"formula": "In2P2S6", "space_group": "Pc", "property": "refractive index and optical absorption", "method": {"name": "r²SCAN+rVV10 by independent particles, moved to HSE06's gap, without excitons, local fields, phonons or spin–orbit coupling", "program": "dft", "known_error": "In our tests on 54 crystals with direct gaps over 1.2 eV, it missed the refractive index measured below the gap by 3% on average, while Abbe numbers were about a quarter too high, and absorption near the edge was often only half the measured."}, "notes": ["Local fields, which are strong in a molecule or a molecular ion, would lower the index most along its bonds, and can halve the birefringence.", "The onsets share the error of HSE06's gap. In our tests on 150 semiconductors to which it gave 1 to 4 eV, HSE06 missed the measured gap by 0.3 eV on average, and was up to about 1 eV too narrow in ionic ones.", "Coordinates of k are in the reciprocal axes of the conventional cell."], "caution": "Some of these results are doubtful; see the notes after them.", "values": {"refractive_index_at_long_wavelengths": 2.7, "electronic_permittivity": 7.27, "refractive_index_at_589_nm": 2.78, "refractive_index_at_589_nm_by_polarisation": {"at 15° from a": 2.56, "along b": 2.88, "at 49° from c": 2.89}, "birefringence_at_long_wavelengths": 0.189, "birefringence_at_589_nm": 0.333, "abbe_number": null, "onset_of_direct_absorption_at_1_per_μm_eV": 1.43, "onset_above_band_gap_eV": 0.17, "onset_of_direct_absorption_at_10_per_μm_eV": 2.87, "direct_absorption_at_589_nm_per_μm": 8.8, "efficiency_of_an_ideal_solar_cell_0.5_μm_thick_by_direct_absorption_percent": 27.6}, "structure": {"cell": {"a": 6.404, "b": 7.716, "c": 11.574, "beta": 123.32}, "sites": [["In", "2a", 0, 0.0576, 0], ["In", "2a", 0.4236, 0.4193, 0.5486], ["P", "2a", 0.1003, 0.3135, 0.7434], ["P", "2a", 0.3505, 0.0818, 0.844], ["S", "2a", 0.1384, 0.1018, 0.3597], ["S", "2a", 0.2904, 0.525, 0.7611], ["S", "2a", 0.4508, 0.0169, 0.2182], ["S", "2a", 0.6453, 0.1847, 0.0209], ["S", "2a", 0.857, 0.2467, 0.5403], ["S", "2a", 0.9518, 0.3423, 0.8627]], "relaxed_in": "r²SCAN+rVV10", "starting_structure": "a calculated one from the Alexandria database"}, "ground_state": {"method": "r²SCAN+rVV10", "program": "dft", "energy_above_hull_meV_per_atom": 135, "magnetic_order": "none"}, "notes_on_the_results": {"notes": ["Every transition is moved up by 0.39 eV, which makes the least direct gap 1.43 eV, as in HSE06. The band gap in HSE06 is 1.26 eV, and without phonons nothing is absorbed between the two.", "The transition across r²SCAN+rVV10's least direct gap, at the zone-boundary point k = (0.5, 0.5, 0), is weak: its Kane energy 2|p|²/m is 0.38 eV, as a mean over polarisations. The first transition at that point whose mean Kane energy is 1 eV or more lies 2.54 eV higher.", "The polarisations' onsets lie close together: their spread, from where one reaches 1 per μm to where all do, is 0.02 eV.", "Up to 8 eV, the mean ε₂, smoothed by 0.1 eV, has peaks of 2.5 at 1.8 eV and 9.7 at 5.0 eV.", "Light of 589 nm lies above the direct gap, so the index there is the real part of a complex one, which we haven't tested and which can change fast with the wavelength. The mean index rises by 0.0223 from 656 to 486 nm, for an Abbe number of 79.6, which doesn't count, since the crystal absorbs at or near those wavelengths.", "Sunlight (AM1.5G) offers 37.1 mA/cm² above the band gap of 1.26 eV, of which a film 500 nm thick on a mirror, with no reflection at its front, absorbs 31.2 by direct transitions. With only the radiative loss of a perfect absorber with that gap, a film's efficiency would be 27.6%.", "The remaining notes are on the crystal's structure and ground state.", "At its size, the gap in r²SCAN+rVV10 is typically 20 to 40% too narrow, by our tests, and can be under half the real one."]}, "run_times": {"this_property": ["HSE06 single point with band energies (20 atoms, 36 k-points, bands at 6 k-points): 36 s on 32 vCPUs (AMD EPYC).", "r²SCAN+rVV10 single point with independent-particle optics (20 atoms, 72 k-points, 36-point k-mesh for the optics, 160 bands, k·p interpolation between the k-points): 36 s on 16 vCPUs (AMD EPYC).", "r²SCAN+rVV10 single point with independent-particle optics (20 atoms, 72 k-points, 1 k-point for the optics, 30 empty bands): 31 s on 16 vCPUs (AMD EPYC).", "Together these used 37 vCPU-minutes."]}}